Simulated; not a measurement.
{"formula": "Ba2Zr3O8", "space_group": "C2/m", "property": "spin–orbit splittings at the band edges", "method": {"name": "r²SCAN with spin–orbit coupling", "program": "dft", "known_error": "In our tests on 11 semiconductors with no atom heavier than tellurium, r²SCAN's split-off energies were typically 5% under the measured ones (in Carrier and Wei, arXiv:cond-mat/0403409), while its gaps are usually too narrow, and its spin splittings have had only one test against measurement (Sakano et al., arXiv:1205.3005)."}, "notes": ["The bands, and so the gap, were made self-consistent with spin–orbit coupling, with no atom moved.", "The crystal has an inversion, which with time reversal keeps every level twofold, so no band's spins are split.", "Coordinates of k are in the reciprocal axes of the conventional cell.", "The remaining notes are on the crystal's structure and ground state.", "The gap in r²SCAN is typically 20 to 30% too narrow, by our tests."], "values": {"r²SCAN_gap_without_the_coupling_eV": 4.4, "r²SCAN_gap_with_the_coupling_eV": 4.4, "valence_top_at": "near k = (0, 0.44, 0)", "conduction_bottom_at": "near k = (0, 0.11, 0.5)", "valence_spin_splitting_meV": 0, "valence_spin_splitting_coefficient_α_eV_Å": 0, "conduction_spin_splitting_meV": 0, "conduction_spin_splitting_coefficient_α_eV_Å": 0}, "structure": {"cell": {"a": 12.541, "b": 6.629, "c": 5.563, "beta": 110.55}, "sites": [["Ba", "4i", 0.2814, 0, 0.8352], ["Zr", "2a", 0, 0, 0], ["Zr", "4h", 0, 0.2618, 0.5], ["O", "4i", 0.0912, 0, 0.4027], ["O", "4i", 0.3992, 0, 0.5273], ["O", "8j", 0.0957, 0.2146, 0.8858]], "relaxed_in": "r²SCAN", "starting_structure": "a guess, made by putting other elements into a known structure and scaling its cell"}, "ground_state": {"method": "r²SCAN", "program": "dft", "energy_above_hull_meV_per_atom": 91, "magnetic_order": "none"}, "notes_on_the_results": {"notes": ["Without the coupling, neither edge is a threefold level that lies clear of the other bands, so no split-off energy is given."]}, "run_times": {"this_property": ["r²SCAN+SOC single point with band energies (13 atoms, 48 k-points, with a search for the band edges over many further k-points): 16 s on 16 vCPUs (AMD EPYC)."]}}